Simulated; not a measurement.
{"formula": "Ca2ScPuO6", "space_group": "P2_1/c", "property": "electric field gradients and quadrupole couplings", "method": {"name": "r²SCAN+U (U = 1 eV on Pu)", "program": "dft", "known_error": "In our tests on 74 crystals, none a known magnet or with a U, 83 quadrupole couplings lay typically 10% from the measured ones, but small ones can be far off, and in four salts with nearly degenerate d orbitals Fe's Mössbauer splittings were mostly 1.6 to 3 times too large."}, "notes": ["The gradients are for atoms at rest. Vzz is the tensor's principal value of largest size. A coupling is the size of eQVzz/h, for the isotope's tabulated quadrupole moment Q (Stone, IAEA, INDC(NDS)-0833, 2021). A site's number counts its element's sites in the structure's order.", "Spin–orbit coupling is left out, which can move the gradients at and beside Pu. In our tests it moved some heavy elements' by next to nothing, and Bi's in Bi₂Se₃ by over half.", "The gradients are those of the magnetic state, whose order, uneven filling of the orbitals or slight distortion can give a site a gradient or an asymmetry that the structure's symmetry forbids. Where it makes a site's atoms differ, the largest is given. An NQR line leaves out the hyperfine field of that order, which would split it.", "The remaining notes are on the crystal's structure and ground state.", "r²SCAN+U can choose the wrong magnetic order, or give one to a crystal that really has none."], "caution": "Some of these results are doubtful; see the notes after them.", "values": {"sites": {"Ca": {"Vzz_1e21_V_per_m2": -2.76, "asymmetry": 0.57, "isotope": "43Ca", "quadrupole_coupling_size_MHz": 2.73, "highest_NQR_line_MHz": 0.564}, "Sc": {"Vzz_1e21_V_per_m2": 1.07, "asymmetry": 0.46, "Vzz_axis": "at 74° to its shortest bond (to O)", "isotope": "45Sc", "quadrupole_coupling_size_MHz": 5.69, "highest_NQR_line_MHz": 1.19}, "Pu": {"Vzz_1e21_V_per_m2": null}, "O1": {"Vzz_1e21_V_per_m2": 2.12, "asymmetry": 0.93, "isotope": "17O", "quadrupole_coupling_size_MHz": 1.31, "highest_NQR_line_MHz": 0.352}, "O2": {"Vzz_1e21_V_per_m2": -2.12, "asymmetry": 0.99, "isotope": "17O", "quadrupole_coupling_size_MHz": 1.31, "highest_NQR_line_MHz": 0.348}, "O3": {"Vzz_1e21_V_per_m2": 2.47, "asymmetry": 0.13, "isotope": "17O", "quadrupole_coupling_size_MHz": 1.53, "highest_NQR_line_MHz": 0.458}}}, "structure": {"cell": {"a": 5.611, "b": 5.811, "c": 9.806, "beta": 124.5}, "sites": [["Ca", "4e", 0.2335, 0.054, 0.7491], ["Sc", "2a", 0, 0, 0], ["Pu", "2d", 0.5, 0, 0.5], ["O", "4e", 0.1353, 0.2, 0.44], ["O", "4e", 0.24, 0.6987, 0.4385], ["O", "4e", 0.3622, 0.0476, 0.2482]], "relaxed_in": "r²SCAN+U (U = 1 eV on Pu)", "starting_structure": "a calculated one from the Alexandria database"}, "ground_state": {"method": "r²SCAN+U", "program": "dft", "energy_above_hull_meV_per_atom": 21, "magnetic_order": "ferromagnetic", "kind_of_order_is_decided_in_this_method": false}, "notes_on_the_results": {"notes": ["In 10²¹ V/m², Vzz comes out as +15.1 (asymmetry 0.23) at Pu. That isn't given as a value, since the f shell may be partly filled, and this calculation can't be relied on for which of its orbitals are filled.", "Where the asymmetry is near 1, Vzz's sign and axis say little.", "The remaining notes are on the crystal's structure and ground state.", "The ground state's moments on plutonium are the spins alone, without the orbital moments that spin–orbit coupling brings. The real moments on plutonium, and their order, may be quite different, or they may vanish.", "The magnetic order is undecided, since the lowest states are too close to rank with confidence.", "The gap depends on the order: in r²SCAN+U and on the same k-points, another state, with opposed spins and no net moment, has a gap that is 0.14 eV wider.", "The electrons with a U may settle in several states, and this is the lowest that a search found in this cell."]}, "run_times": {"this_property": ["r²SCAN+U single point with electric field gradients (20 atoms, 160 k-points, spin-polarised): 94 s on 16 vCPUs (Intel Xeon)."]}}